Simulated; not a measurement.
{"fragment": "Mo((CH3)3CN)2(CH3NCH2)(N(CH3)2)", "formula": "MoC12H29N4", "face": "tetragonal MoSi₂(112)", "about": "Part of a network of reactions for the thermal atomic layer deposition of MoSi2 on itself. The slab was cut from the crystal at rev-vdW-DF2's lattice (a = 3.215, c = 7.867 Å), and is 8.3 Å thick, with its lowest 57% of atoms held and Si outermost. In rev-vdW-DF2 it had the lowest surface energy of 19 endings of 9 low-index faces that aren't polar, each in its smallest cell, at chemical potentials midway between those of the film's equilibria with its two neighbouring solids. In rev-vdW-DF2's tests of this slab with Cl, CO and an adatom, a finer k-mesh than the energies' moved an energy of adsorption by up to 0.02 eV (1.8%), a wider cell (where the site was the same) by 0.03 eV (2.3%), and more held layers by 0.09 eV (7.4%), where the percentages are of those energies' mean size. Its outer atoms shift off their symmetric places, in patterns that lie within 0.02 eV a cell of one another. The film is taken to be this form of the crystal, though it may grow in another, or be amorphous.", "method": "Plane-wave PAW DFT. rev-vdW-DF2 made the structures and vibrations, from starts that learned potentials proposed, and r²SCAN+rVV10, optB88-vdW and RPBE are single points on those structures. optB88-vdW is close kin to rev-vdW-DF2, so their agreement shows little, and RPBE has no dispersion, so it binds large fragments too weakly. A star marks what is adsorbed. Each fragment is alone in its cell on a clean face, where a film that grows is crowded and rough. Energies are electronic, with no zero-point energy unless they say so. The slab is Mo32Si80, with its lowest 64 atoms held, in a cell of 1.65 nm² by 27.5 Å, with a dipole correction. Its k-mesh is 2×2 shifted for structures and 2×2 shifted for energies, which are extrapolated from a Gaussian smearing of 0.2 eV. Each energy had a search for lower electronic states. rev-vdW-DF2's also tested for a magnet, and the other methods have spin only where it found one. Free molecules and solids were relaxed in rev-vdW-DF2 too, in cells and meshes of their own, and each method has one cutoff for them and the slab. Atoms count as bonded within 1.22 times the sum of their covalent radii plus 0.1 Å, and hollows of different stacking aren't told apart. Wavenumbers are with the slab held still, so by the reduced mass the stretch of a bond to one of its atoms is too low, by up to about half where that atom is much the lighter.", "search": "The learned potential PET-MAD relaxed 112 starts, which were made by docking it at random sites. It then tried 96 changes to the lowest. Another learned potential relaxed 144 more starts. DFT relaxed 4 of the proposed structures.", "known_errors": ["Against 9 binding energies of H, O and small molecules on Ru, Rh and Ir, derived from measurements, the mean absolute error was 0.33 eV (29% of the mean size) in rev-vdW-DF2, 0.49 (43%) in r²SCAN+rVV10, 0.33 (29%) in optB88-vdW and 0.29 (25%) in RPBE. In rev-vdW-DF2, all of them were too strong. RPBE's error is mostly that of NH₃ and two alkanes, which it binds too weakly or not at all. In rev-vdW-DF2, 7 differences between them of over 0.2 eV (0.61 on average) were 25% off, and 100% had the right sign. So rev-vdW-DF2 missed our pass mark (0.2 eV and 25%, with differences under 50% off and 85% right in sign). Trends between faces are barely tested. No measured case had a halogen, a precursor or a large ligand, or was on Mo or a compound.", "In all 26 whole reactions that were checked against tabulated enthalpies (of metal halides, carbonyls and RuO₄), all four methods put the way from the gaseous precursor to the film too far uphill, by a mean 1.6 to 1.9 eV a molecule (47% to 57% of the mean size). Their spread doesn't show this error, and how it's shared among the steps is unknown.", "A random 75 early fragments were searched again, about three times as hard and from another seed. In rev-vdW-DF2 that found a state over 0.1 eV lower (3% of a mean formation energy) in 6 of them, by at most 0.8 eV. The larger ones among them had had about 50 to 65 starts on PET-MAD, where later ones have 112."], "first_starts_that_became_something_else_on_PET-MAD": {"Mo((CH3)3CN)2(CH3NCH2)* + N(CH3)2*": 13, "Mo((CH3)3CN)2(N(CH3)2)* + CH3NCH2*": 11, "Mo((CH3)3CN)(CH3NCH2)(N(CH3)2)* + (CH3)3CN*": 5, "Mo(CH3C(CH3)2NCH2NCH3)((CH3)3CN)(N(CH3)2)*": 2}, "formation_energy_eV": {"reaction": "Mo(solid) + 12 CH4(g) + 4 NH3(g) → Mo((CH3)3CN)2(CH3NCH2)(N(CH3)2)* + 15.5 H2(g)", "rev-vdW-DF2": 8.0, "r²SCAN+rVV10": 9.12, "optB88-vdW": 7.48, "RPBE": 13.22, "range": "5.74 eV, 61% of their mean size (1.64 eV without RPBE)", "signs": "agree"}, "in_rev-vdW-DF2": {"bonded": "Mo to 1 Mo and 2 Si; C to 1 Si; N to 1 Si (×2)", "bonds_to_the_slab_Å": {"Mo1–Si(s)": [2.99, 3.15], "Mo1–Mo(s)": [3.15], "C2–Si(s)": [1.98], "N5–Si(s)": [1.85], "N42–Si(s)": [1.87]}, "own_bonds_Å": {"Mo1–N5": 2.25, "C2–N5": 1.5, "N5–C6": 1.48, "C10–C14": 1.54, "C14–C15": 1.54, "C14–C19": 1.54, "Mo1–N23": 1.76, "C14–N23": 1.45, "C24–C28": 1.53, "C28–C29": 1.54, "C28–C33": 1.54, "Mo1–N37": 1.76, "C28–N37": 1.45, "Mo1–N42": 2.28, "C38–N42": 1.49, "N42–C43": 1.48}, "bader_charge_e": -1.19, "bader_charges_e": {"Mo1": 1.86, "C2": -0.32, "N5": -1.35, "C6": 0.3, "C10": 0.03, "C14": 0.39, "C15": 0.02, "C19": 0.03, "N23": -1.01, "C24": 0.03, "C28": 0.38, "C29": 0.02, "C33": 0.02, "N37": -0.98, "C38": 0.29, "N42": -1.34, "C43": 0.29}, "work_function_eV": {"clean": 4.59, "with_it": 3.31}, "d_band_centre_of_the_bonded_atoms_when_clean_eV": -0.28, "largest_move_of_a_slab_atom_Å": 0.54, "poses_and_their_eV_above_it_on_the_structures_mesh": [["Mo to 1 Mo and 2 Si; C to 1 Si; N to 1 Si (×2)", 0.0], ["Mo to 1 Mo and 3 Si; C to 1 Si; N to 1 Si (×3)", 0.1], ["Mo to 1 Mo and 4 Si; C to 1 Si; N to 1 Si (×4)", 0.11]], "structure_Å": "Mo1 0.00 0.00 2.03; C2 3.00 0.46 1.28; H3 3.76 0.62 2.06; H4 2.75 -0.60 1.27; N5 1.79 1.29 1.62; C6 2.14 2.37 2.57; H7 3.06 2.88 2.23; H8 1.33 3.10 2.59; H9 2.30 1.95 3.57; C10 0.78 -2.02 5.41; H11 1.40 -2.42 6.23; H12 0.21 -1.17 5.80; H13 0.09 -2.81 5.10; C14 1.69 -1.58 4.25; C15 2.42 -2.80 3.65; H16 3.05 -3.28 4.42; H17 3.07 -2.49 2.81; H18 1.70 -3.54 3.27; C19 2.72 -0.57 4.79; H20 3.41 -0.25 4.00; H21 3.31 -1.05 5.59; H22 2.22 0.31 5.22; N23 0.91 -0.93 3.22; C24 -1.40 1.35 5.17; H25 -1.87 1.94 5.98; H26 -1.87 0.35 5.16; H27 -0.33 1.23 5.39; C28 -1.60 2.05 3.82; C29 -0.96 3.45 3.85; H30 -0.98 3.91 2.85; H31 -1.54 4.09 4.53; H32 0.07 3.41 4.22; C33 -3.10 2.21 3.49; H34 -3.22 2.67 2.50; H35 -3.57 2.85 4.25; H36 -3.62 1.24 3.49; N37 -0.98 1.27 2.76; C38 -1.25 -2.93 2.48; H39 -0.26 -3.25 2.14; H40 -1.25 -2.83 3.58; H41 -1.99 -3.69 2.18; N42 -1.60 -1.62 1.88; C43 -2.93 -1.24 2.43; H44 -3.29 -0.31 1.95; H45 -3.66 -2.04 2.23; H46 -2.85 -1.08 3.52; Mo(s) -0.19 0.06 -1.11; Si(s) -1.65 -1.79 0.03; Si(s) 1.14 1.87 -0.01; Si(s) 3.92 1.01 -0.39"}, "run_times": ["a search for a fragment's poses with the learned potential PET-MAD (158 atoms): 2,202 s on 16 vCPUs (Intel Xeon).", "relaxations with a learned potential, and not DFT (158 atoms): 40 s on one shared H100.", "rev-vdW-DF2 relaxation of a slab, 5 runs (112 to 158 atoms): 64 to 939 s each on 16 vCPUs (AMD EPYC, Intel Xeon).", "rev-vdW-DF2 single point on a slab, with a search for lower electronic states, 4 runs (112 to 158 atoms): 41 to 513 s each on 16 vCPUs (AMD EPYC, Intel Xeon).", "r²SCAN+rVV10 single point on a slab, with a search for lower electronic states, 2 runs (112 to 158 atoms): 120 to 459 s each on 16 vCPUs (AMD EPYC, Intel Xeon).", "optB88-vdW single point on a slab, with a search for lower electronic states, 2 runs (112 to 158 atoms): 40 to 156 s each on 16 vCPUs (AMD EPYC, Intel Xeon).", "RPBE single point on a slab, with a search for lower electronic states, 2 runs (112 to 158 atoms): 36 to 243 s each on 16 vCPUs (AMD EPYC, Intel Xeon).", "rev-vdW-DF2 force constants of an adsorbate by finite differences in the DFT code, 8 runs (158 atoms): 775 to 5,383 s each on 16 vCPUs (AMD EPYC, Intel Xeon)."]}